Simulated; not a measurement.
{"formula": "Sr2ZnS3", "space_group": "Pnma", "property": "elastic stiffness", "method": {"name": "r²SCAN, from the stresses under strains of about 1% with the atoms relaxed, at 0 K", "program": "dft", "known_error": "In our tests of r²SCAN on semiconductors and insulators without moments, the bulk modulus was typically 6% from the measured one (167 crystals), and the shear modulus 4%, mostly too high (57)."}, "notes": ["The constants are the independent ones, in Voigt's notation, with x along a and y in the plane of a and b.", "The first three moduli are a polycrystal's, as Hill's means of Reuss's and Voigt's bounds, and they give the sound speeds and the Debye temperature. The hydrostatic bulk modulus is a single crystal's, in the limit of zero pressure. The minimum conductivity is Cahill's estimate of what vibrations alone would carry in the same solid fully disordered, at high temperature, and isn't the crystal's.", "An elastically stable crystal can still have unstable vibrations.", "The remaining notes are on the crystal's structure and ground state.", "The gap in r²SCAN is typically 20 to 30% too narrow, by our tests."], "structure": {"cell": {"a": 8.481, "b": 4.072, "c": 16.438}, "sites": [["Sr", "4c", 0.0804, 0.25, 0.2149], ["Sr", "4c", 0.2424, 0.25, 0.9579], ["Zn", "4c", 0.128, 0.25, 0.6338], ["S", "4c", 0.0061, 0.25, 0.4006], ["S", "4c", 0.1812, 0.25, 0.7737], ["S", "4c", 0.3737, 0.25, 0.5719]], "relaxed_in": "r²SCAN", "starting_structure": "a calculated one from the Materials Project"}, "values": {"bulk_modulus_GPa": 52.4, "shear_modulus_GPa": 31.6, "young_modulus_GPa": 78.9, "poisson_ratio": 0.25, "elastically_stable": true, "elastic_constants_GPa": {"C11": 78.8, "C12": 33.3, "C13": 39.2, "C22": 106, "C23": 27.5, "C33": 88.4, "C44": 30.0, "C55": 35.3, "C66": 38.6}, "density_g_per_cm3": 3.94, "hydrostatic_bulk_modulus_GPa": 52.3, "bulk_modulus_bounds_GPa": [52.3, 52.5], "shear_modulus_bounds_GPa": [30.9, 32.3], "universal_anisotropy_index": 0.23, "bulk_over_shear_modulus": 1.66, "young_moduli_along_x_y_z_GPa": [56.8, 89.7, 67.6], "linear_compressibilities_along_x_y_z_per_TPa": [7.16, 5.55, 6.41], "longitudinal_sound_speed_km_per_s": 4.9, "transverse_sound_speed_km_per_s": 2.83, "mean_sound_speed_km_per_s": 3.14, "debye_temperature_K": 326, "minimum_lattice_thermal_conductivity_W_per_m_K": 0.71}, "ground_state": {"method": "r²SCAN", "program": "dft", "energy_above_hull_meV_per_atom": 36, "magnetic_order": "none"}, "run_times": {"this_property": ["r²SCAN relaxation in a fixed cell for the elastic constants, 7 runs (24 atoms, 36 k-points): from 12 s to 32 s (both of those: 4 steps) on 16 vCPUs (AMD EPYC), summing to 2.8 min."]}}